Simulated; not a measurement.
{"fragment": "WBr3", "formula": "WBr3", "face": "W(110)", "about": "Part of a network of reactions for the thermal atomic layer deposition of W on itself. The slab was cut from the crystal at rev-vdW-DF2's lattice (a = 3.172 Å), and is 6.7 Å thick, with its lowest 50% of atoms held. In rev-vdW-DF2's tests of this slab with Cl, CO and an adatom, a finer k-mesh than the energies' moved an energy of adsorption by up to 0.04 eV (2.1%), a wider cell (where the site was the same) by 0.010 eV (0.5%), and more held layers by 0.02 eV (0.8%), where the percentages are of those energies' mean size.", "method": "Plane-wave PAW DFT. rev-vdW-DF2 made the structures and vibrations, from starts that learned potentials proposed, and r²SCAN+rVV10, optB88-vdW and RPBE are single points on those structures. optB88-vdW is close kin to rev-vdW-DF2, so their agreement shows little, and RPBE has no dispersion, so it binds large fragments too weakly. A star marks what is adsorbed. Each fragment is alone in its cell on a clean face, where a film that grows is crowded and rough. Energies are electronic, with no zero-point energy unless they say so. The slab is W64, with its lowest 32 atoms held, in a cell of 1.14 nm² by 25 Å, with a dipole correction. Its k-mesh is 3×3 for structures and 3×3 for energies, which are extrapolated from a Gaussian smearing of 0.2 eV. Each energy had a search for lower electronic states. rev-vdW-DF2's also tested for a magnet, and the other methods have spin only where it found one. Free molecules and solids were relaxed in rev-vdW-DF2 too, in cells and meshes of their own, and each method has one cutoff for them and the slab. Atoms count as bonded within 1.22 times the sum of their covalent radii plus 0.1 Å, and hollows of different stacking aren't told apart. Wavenumbers are with the slab held still, so by the reduced mass the stretch of a bond to one of its atoms is too low, by up to about half where that atom is much the lighter.", "search": "The learned potential PET-MAD relaxed 112 starts, which were made by docking it at random sites. It then tried 64 changes to the lowest. Another learned potential relaxed 144 more starts. DFT relaxed 6 of the proposed structures.", "known_errors": ["Against 9 binding energies of H, O and small molecules on Ru, Rh and Ir, derived from measurements, the mean absolute error was 0.33 eV (29% of the mean size) in rev-vdW-DF2, 0.49 (43%) in r²SCAN+rVV10, 0.33 (29%) in optB88-vdW and 0.29 (25%) in RPBE. In rev-vdW-DF2, all of them were too strong. RPBE's error is mostly that of NH₃ and two alkanes, which it binds too weakly or not at all. In rev-vdW-DF2, 7 differences between them of over 0.2 eV (0.61 on average) were 25% off, and 100% had the right sign. So rev-vdW-DF2 missed our pass mark (0.2 eV and 25%, with differences under 50% off and 85% right in sign). Trends between faces are barely tested. No measured case had a halogen, a precursor or a large ligand, or was on Mo or a compound.", "In all 26 whole reactions that were checked against tabulated enthalpies (of metal halides, carbonyls and RuO₄), all four methods put the way from the gaseous precursor to the film too far uphill, by a mean 1.6 to 1.9 eV a molecule (47% to 57% of the mean size). Their spread doesn't show this error, and how it's shared among the steps is unknown.", "A random 75 early fragments were searched again, about three times as hard and from another seed. In rev-vdW-DF2 that found a state over 0.1 eV lower (3% of a mean formation energy) in 6 of them, by at most 0.8 eV. The larger ones among them had had about 50 to 65 starts on PET-MAD, where later ones have 112."], "first_starts_that_became_something_else_on_PET-MAD": {"WBr2* + Br*": 82, "WBr* + 2 Br*": 4, "W* + 3 Br*": 1}, "run_times": ["a search for a fragment's poses with the learned potential PET-MAD (68 atoms): 272 s on 16 vCPUs (AMD EPYC).", "relaxations with a learned potential, and not DFT (68 atoms): 18 s on one shared H100.", "rev-vdW-DF2 relaxation of a slab, 7 runs (64 to 68 atoms): 78 to 602 s each on 16 vCPUs (AMD EPYC, Intel Xeon).", "rev-vdW-DF2 single point on a slab, with a search for lower electronic states, 2 runs (64 atoms): 122 to 322 s each on 16 vCPUs (AMD EPYC, Intel Xeon).", "r²SCAN+rVV10 single point on a slab, with a search for lower electronic states (64 atoms): 151 s on 16 vCPUs (AMD EPYC).", "optB88-vdW single point on a slab, with a search for lower electronic states (64 atoms): 45 s on 16 vCPUs (AMD EPYC).", "RPBE single point on a slab, with a search for lower electronic states (64 atoms): 29 s on 16 vCPUs (AMD EPYC)."]}